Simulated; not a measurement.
{"film": "amorphous Y₂Si₂O₇", "guest": "Cu", "charge": "0", "method": "Plane-wave PAW DFT in our DFT code, at Γ, in fixed periodic cells with one added atom of the guest. Many starts were proposed by a learned potential, and r²SCAN found every structure here, with a cutoff of 330 eV, coarse grids and a held total spin. Energies are single points at those structures, with a free spin and the program's search for lower electronic states, in r²SCAN, r²SCAN+rVV10 and PBEsol at 570 eV, and in HSE06 and DD-PBE0 at 510 eV. (The cutoffs are smooth, and the program's warnings quote their upper ends, 10% higher.) Another method may prefer another site, spin or path than r²SCAN's. DD-PBE0 is PBE0 with 1/ε∞ of exact exchange, here 0.32. A full shell with a wide gap was tested for a magnetic state only in r²SCAN. There is no spin–orbit coupling, and no thermal or zero-point term. A cell's highest filled and lowest empty Kohn–Sham levels are given where they lie at the guest, shifted for its images, which can put them outside the gap.", "cells": "The film is modelled by 5 periodic cells, with no surface, which were chosen from 8 for a low energy and a wide gap. They were quenched from the melt, with springs to keep hot anions from pairing: 5 by the learned potential NEP89, under 1 GPa, at a median of about 9 K/ps. The learned potential PET-MAD-S 1.6 then annealed each briefly and kept whichever of 210 or more local disturbances lowered it, and r²SCAN+rVV10 relaxed it to zero stress. This record uses 2 of them.", "check_against_measurements": "This film and charge haven't been checked. In the method's main check, which it missed, singly charged ions' barriers in SiO₂ and As₂Se₃ were about a quarter too low. Six looser comparisons were from 56% too low to 31% too high, and four disputed or doubtful measurements were missed by factors of 2 to 9.", "known_errors": "Cells' barriers scatter by a median 21% of their mean. A missed chain leaves a barrier too high, and a missed site too low. Searched twice as hard from another seed, 11 barriers under 2.8 eV moved by a mean of 7% (37% at worst). Higher ones are usually too high: 11 moved by a mean of 12% (39% at worst), mostly downwards. The RPA, at r²SCAN's structures, differed from 113 full shells' barriers by a mean of 4%, and VASP's r²SCAN from 14 barriers by 1%. In cells four times as large, 9 barriers at charge +1 moved by a mean of 1.4%, and 3 other saddles weren't found again. Real films have rarer and deeper traps, and other defects, than a few small cells do.", "film_alone": {"atoms_in_a_cell": {"O": 70, "Si": 20, "Y": 20}, "density_g_per_cm3": 4.04, "r²SCAN_permittivity_at_Γ_as_a_median_of_three_cells": {"static": 10.99, "optical": 3.09}, "gap_at_Γ_eV": {"r²SCAN": 4.9, "r²SCAN+rVV10": 4.79, "PBEsol": 4.26, "HSE06": 6.02, "DD-PBE0": 7.46}}, "definitions": "A cell's barrier is the highest top on the lowest chain of hops found that takes the guest from its lowest site to a site at least 10 Å away, and counts from the lowest site. The search, in r²SCAN, pulled the guest from the low sites in many directions, ran elastic bands between some of them, converged the saddles that mattered, and relaxed to both sides of each. The other methods were run only at the first site and r²SCAN's one or two highest tops, so they can miss their own highest. It's that atom's own barrier, with no field and no other defect. The charge is the whole cell's, and the barrier has no correction for its images. The film's strain energy is that of its atoms as they stand, with the guest taken away, over the untouched film. Its lasting change compares the last site with the first, each emptied and relaxed. Two of the film's atoms count as bonded up to 0.33 Å over their covalent radii's sum, unless both are Si, Ge, B or P and they share two or more N, O or C neighbours. A bond is listed as broken or made only if their distance also changes by over 0.5 Å, and a metal's contacts with metals, Si or Ge aren't listed.", "mean_barrier_eV": {"r²SCAN": 1.84, "r²SCAN+rVV10": 1.86, "PBEsol": 1.67, "HSE06": 1.76, "DD-PBE0": 1.77}, "methods_spread_percent_of_r²SCAN's": 10, "methods_agree_on_the_cells'_order": true, "rates": {"about": "log₁₀ of the rate a second of such a move, from each method's mean barrier, with an assumed prefactor of 10¹³ a second, no field, and the film and the charge unchanged. An error of 0.2 eV is 1.5 powers of ten at 400 °C.", "100 °C": {"r²SCAN": -11.9, "r²SCAN+rVV10": -12.1, "PBEsol": -9.6, "HSE06": -10.8, "DD-PBE0": -10.9, "r²SCAN's_slowest_and_fastest_cells": [-23.6, -0.2]}, "400 °C": {"r²SCAN": -0.8, "r²SCAN+rVV10": -0.9, "PBEsol": 0.5, "HSE06": -0.2, "DD-PBE0": -0.3, "r²SCAN's_slowest_and_fastest_cells": [-7.3, 5.7]}}, "by_cell": {"cell 1": {"search": "22 paths that a learned potential proposed, 922 pulls (6 of them drawing together atoms of the film that had lost a bond) and 29 bands met 204 sites and 93 converged saddles, in 29,542 force calls, of which the last 7,204 gained little or nothing. It had gone on from a lower site that was found after it first ended.", "barrier_eV": {"r²SCAN": 2.71, "r²SCAN+rVV10": 2.75, "PBEsol": 2.46, "HSE06": 2.57, "DD-PBE0": 2.58}, "r²SCAN": {"lowest_site": {"film's_bonds_changed": {"broken": {"Y–O": 8, "Si–O": 1}, "made": {"Y–O": 6, "Si–O": 1}}, "neighbours_Å": "O 1.84, O 1.86, O 2.36", "guest's_Bader_charge_e": 0.62, "cell's_moment_μB": 1.0, "film's_strain_energy_eV": 2.29, "atoms_within_3.6_Å_of_the_guest_xyz": "O -1.01 -0.80 1.32; O 1.53 0.61 -0.86; O 0.91 -1.85 -1.15; O -0.46 0.74 -2.78; O -0.35 2.91 -0.28; Y 2.72 -1.12 0.03; O 2.37 0.35 1.75; Y 0.49 0.00 2.93; Y -1.79 -2.72 0.31; Y -2.78 0.62 1.65; O -1.06 1.56 2.78; Y 1.74 2.71 -1.12; Y 1.76 -0.28 -2.92; O -2.93 1.87 -0.15"}, "highest_top": {"distance_from_the_lowest_site_Å": 9.6, "film's_bonds_changed_since_then": {"broken": {"Y–O": 4}, "made": {"Y–O": 3}}, "neighbours_Å": "O 1.85, O 1.93, O 2.49, O 2.55, Y 2.64", "guest's_Bader_charge_e": 0.62, "cell's_moment_μB": 1.0, "film's_strain_energy_eV": 3.08, "atoms_within_3.6_Å_of_the_guest_xyz": "O -0.30 1.68 0.70; O 0.94 -1.27 -1.10; Si 1.01 -2.13 0.30; O 1.54 -1.25 1.50; O -0.54 -2.39 0.70; O -1.96 -0.88 -1.47; Y 0.84 2.00 -1.49; Si -1.19 1.44 2.07; O -0.64 0.18 2.96; O -1.04 1.23 -2.65; Si -2.39 0.60 -1.98; O 1.74 0.51 -2.82; O -2.72 1.06 1.68; Y -0.11 -1.09 -3.19; O -2.80 1.75 -0.87; O 2.19 2.64 0.09; Y -1.23 -1.91 2.76"}, "hops": [{"top_eV": 1.98, "neighbours_at_the_top_Å": "O 1.97, O 2.04, Y 2.89", "next_site_eV": 1.71, "neighbours_there_Å": "O 1.92, O 2.00, O 2.12, O 2.56, Y 2.72", "guest_moves_Å": 3.5, "film's_largest_move_Å": 0.6}, {"top_eV": 2.56, "neighbours_at_the_top_Å": "O 1.87, O 1.92, O 2.45, O 2.56, Y 2.67", "next_site_eV": 1.57, "neighbours_there_Å": "O 1.93, O 1.98, O 2.46", "guest_moves_Å": 4.4, "film's_largest_move_Å": 0.6, "lesser_sites_passed": 2}, {"top_eV": 2.38, "top_is": "a site with next to no barrier beside it", "neighbours_at_the_top_Å": "O 2.00, O 2.02, O 2.03", "next_site_eV": 2.2, "neighbours_there_Å": "O 1.95, O 1.99, O 2.11, O 2.34", "guest_moves_Å": 4.6, "film's_largest_move_Å": 0.5, "lesser_sites_passed": 3}, {"top_eV": 2.71, "neighbours_at_the_top_Å": "O 1.85, O 1.93, O 2.49, O 2.55, Y 2.64", "next_site_eV": 1.55, "neighbours_there_Å": "O 1.90, O 2.16, O 2.18, O 2.22", "guest_moves_Å": 3.3, "film's_largest_move_Å": 0.3}, {"top_eV": 2.44, "top_is": "a site with next to no barrier beside it", "neighbours_at_the_top_Å": "O 1.85, O 1.93, O 2.23, O 2.56, Y 2.78, Y 3.00", "next_site_eV": 2.44, "neighbours_there_Å": "O 1.85, O 1.93, O 2.23, O 2.56, Y 2.78, Y 3.00", "guest_moves_Å": 2.1, "film's_largest_move_Å": 0.6}], "film's_bonds_changed_at_the_end": {"broken": {"Y–O": 5}, "made": {"Y–O": 4}}, "lasting_change_in_the_film_eV": 0.0}}, "cell 2": {"search": "383 pulls and 51 bands met 90 sites and 29 converged saddles, in 14,176 force calls, until nothing was left to try.", "barrier_eV": {"r²SCAN": 0.98, "r²SCAN+rVV10": 0.97, "PBEsol": 0.88, "HSE06": 0.95, "DD-PBE0": 0.97}, "r²SCAN": {"lowest_site": {"film's_bonds_changed": {"broken": {"Y–O": 1}}, "neighbours_Å": "O 1.95, O 2.15, O 2.51, Y 2.80, Y 2.91", "guest's_Bader_charge_e": 0.11, "cell's_moment_μB": 1.0, "guest's_Hirshfeld_moment_μB": 0.41, "highest_filled_level": {"over_the_film's_valence_edge_eV": 2.27, "share_on_the_guest": 0.52}, "lowest_empty_level": {"over_the_film's_valence_edge_eV": 3.58, "share_on_the_guest": 0.46}, "film's_strain_energy_eV": 1.02, "atoms_within_3.6_Å_of_the_guest_xyz": "O 0.35 -1.74 0.81; O -1.48 0.57 1.45; O 2.11 0.33 1.31; Si -1.06 2.12 1.40; Y -0.22 -1.69 -2.22; O -1.06 2.64 -0.12; Y 2.67 0.19 -1.15; Y -1.67 -1.65 1.82; O 0.48 2.25 1.93; Si 1.96 1.99 1.34; Si 1.48 -2.74 0.21; O -2.36 -0.80 -2.05; O -2.07 -2.64 -0.26; Si 2.00 -0.57 2.74; O 2.44 2.47 -0.14; O 2.86 -1.97 -0.18; O 0.48 -0.70 3.38; O 1.79 1.49 -2.63; O -0.61 0.60 -3.46"}, "highest_top": {"distance_from_the_lowest_site_Å": 3.5, "film's_bonds_changed_since_then": {"broken": {"Y–O": 1}, "made": {"Y–O": 3}}, "neighbours_Å": "O 2.04, O 2.15, O 2.35, Y 2.64", "guest's_Bader_charge_e": 0.23, "cell's_moment_μB": 1.0, "guest's_Hirshfeld_moment_μB": 0.37, "highest_filled_level": {"over_the_film's_valence_edge_eV": 3.2, "share_on_the_guest": 0.46}, "lowest_empty_level": {"over_the_film's_valence_edge_eV": 4.2, "share_on_the_guest": 0.33}, "film's_strain_energy_eV": 0.74, "atoms_within_3.6_Å_of_the_guest_xyz": "O 1.86 0.39 0.73; O -0.54 1.35 1.58; O -2.30 0.43 -0.19; Y 1.80 -1.92 0.05; Si -2.04 0.05 -1.78; O -1.29 -1.45 -1.92; Si -2.09 1.52 1.05; Si 2.22 1.84 0.13; O -1.24 1.19 -2.51; O 0.90 -1.88 2.31; O 1.99 2.11 -1.44; O 1.34 2.96 0.98; Si 0.36 2.53 2.32; O -0.36 -3.42 0.55; Si -0.10 -2.14 -2.81"}, "hops": [{"top_eV": 0.98, "neighbours_at_the_top_Å": "O 2.04, O 2.15, O 2.35, Y 2.64", "next_site_eV": 0.06, "neighbours_there_Å": "O 2.03, O 2.49, Y 2.94", "guest_moves_Å": 6.4, "film's_largest_move_Å": 0.7, "lesser_sites_passed": 2}, {"top_eV": 0.96, "neighbours_at_the_top_Å": "O 1.92, Si 2.25, O 2.33, Y 2.93", "next_site_eV": 0.27, "neighbours_there_Å": "O 2.04, O 2.18, O 2.20, O 2.20, Si 2.32, Y 2.79", "guest_moves_Å": 4.0, "film's_largest_move_Å": 0.6, "lesser_sites_passed": 1}, {"top_eV": 0.87, "neighbours_at_the_top_Å": "O 2.06, O 2.06, O 2.08, O 2.20, Y 2.84", "next_site_eV": 0.44, "neighbours_there_Å": "O 1.94, O 2.06, O 2.13, O 2.22", "guest_moves_Å": 0.5, "film's_largest_move_Å": 0.6, "lesser_sites_passed": 1}, {"top_eV": 0.71, "neighbours_at_the_top_Å": "O 1.97, O 2.10, O 2.12, O 2.47, O 2.47", "next_site_eV": 0.53, "neighbours_there_Å": "O 1.84, O 1.88, O 2.22", "guest_moves_Å": 1.8, "film's_largest_move_Å": 0.6, "lesser_sites_passed": 1}, {"top_eV": 0.65, "neighbours_at_the_top_Å": "O 1.97, O 2.01, O 2.21, O 2.37, O 2.42", "next_site_eV": 0.28, "neighbours_there_Å": "O 1.91, O 2.00, O 2.05, O 2.36, Y 2.73", "guest_moves_Å": 2.3, "film's_largest_move_Å": 0.6, "lesser_sites_passed": 2}, {"top_eV": 0.95, "neighbours_at_the_top_Å": "O 1.90, O 1.98, O 2.00, O 2.16, Y 2.66", "next_site_eV": 0.61, "neighbours_there_Å": "O 1.90, O 1.95, O 2.16, Y 2.85", "guest_moves_Å": 3.8, "film's_largest_move_Å": 0.5, "lesser_sites_passed": 1}], "film's_bonds_changed_at_the_end": {"broken": {"Y–O": 3}, "made": {"Y–O": 4}}, "lasting_change_in_the_film_eV": 0.0}}}, "doubts": ["Some of these results are doubtful; see the notes after them."], "notes_on_the_results": {"doubts": ["At the lowest site in cell 1, in r²SCAN, r²SCAN+rVV10, PBEsol, HSE06 and DD-PBE0, an electron lies in the film, away from the guest.", "At the highest top in cell 1, in r²SCAN, r²SCAN+rVV10, PBEsol, HSE06 and DD-PBE0, an electron lies in the film, away from the guest."]}, "run_times": ["further relaxations at one charge, in r²SCAN at the searches' cutoff, in our DFT code, 2 runs (111 atoms): 1,168 to 1,601 s each on 16 vCPUs (Intel Xeon 6975P-C).", "a stretch of the search for hops, in r²SCAN at the searches' cutoff, in our DFT code, 8 runs (111 atoms): 2,479 to 10,183 s each on 16 vCPUs (AMD EPYC, Intel Xeon).", "bands that could complete a lower chain, in r²SCAN at the searches' cutoff, in our DFT code, 3 runs (111 atoms): 42 to 101 s each on one H100.", "relaxations of the film with the guest taken out, in r²SCAN at the searches' cutoff, in our DFT code, 4 runs (110 atoms): 77 to 296 s each on 4 vCPUs (AMD EPYC, AMD EPYC 9755).", "single points in r²SCAN, with the search for lower states, in our DFT code, 9 runs (110 to 111 atoms): 85 to 1,495 s each on 8 vCPUs (AMD EPYC, AMD EPYC 9755, Intel Xeon 6975P-C).", "a stretch of the search for hops, in r²SCAN at the searches' cutoff, in our DFT code, 4 runs (111 atoms): 564 to 1,598 s each on one H100.", "searches for saddles and their ends with a learned potential, and not DFT, 2 runs (111 atoms): 198 to 301 s each on one shared H100.", "saddles from proposed paths, in r²SCAN at the searches' cutoff, in our DFT code (111 atoms): 549 s on one H100.", "single points in r²SCAN, then r²SCAN+rVV10, then PBEsol, with the search for lower states, in our DFT code, 6 runs (111 atoms): 315 to 1,289 s each on 8 vCPUs (AMD EPYC 9755, Intel Xeon, Intel Xeon 6975P-C).", "single points in HSE06, then DD-PBE0, with the search for lower states, in our DFT code, 6 runs (111 atoms): 31 to 58 s each on one H100."]}